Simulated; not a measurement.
{"formula": "Ag5In4", "space_group": "P-1", "property": "relaxed structure and formation energy", "method": {"name": "r²SCAN", "program": "dft", "known_error": "On alloys and other crystals with few anions or none in our tests, it missed measured formation enthalpies by 0.05 eV per atom and volumes by 1.5% on average. Its competing phases and elements may have used any of our builds. Put on one zero, their energies agreed within 0.13 meV per atom in nine of ten, but about one magnetic run in fifty ended in another state."}, "notes": ["The hull is built from a list of measured and predicted phases of these elements, in the same method. Most of those were relaxed by a learned potential and then loosely by DFT, which in a few left the potential's cell as it was.", "In our tests the cohesive energies of 22 transition metals missed by 0.4 eV per atom on average, and a compound carries its elements' errors in proportion.", "The states at the Fermi level are averaged over about 0.1 eV.", "A label such as Ag1 counts that element's sites, in the structure's order.", "The formation energy is relative to fcc Ag and tetragonal In.", "Our list of phases has no other structure of this formula, so none was compared."], "structure": {"cell": {"a": 4.267, "b": 5.142, "c": 9.635, "alpha": 72.06, "beta": 88.01, "gamma": 64.61}, "sites": [["Ag", "1a", 0, 0, 0], ["Ag", "2i", 0.3253, 0.3372, 0.7682], ["Ag", "2i", 0.337, 0.3344, 0.4473], ["In", "2i", 0.0044, 0.9883, 0.3389], ["In", "2i", 0.3331, 0.3328, 0.1124]], "relaxed_in": "r²SCAN", "before_relaxation": {"source": "a calculated one from the Alexandria database", "space_group": "P-1", "cell": {"a": 4.379, "b": 5.172, "c": 9.415, "alpha": 74.47, "beta": 88.98, "gamma": 65.63}, "sites": [["Ag", "1a", 0, 0, 0], ["Ag", "2i", 0.3205, 0.3515, 0.7682], ["Ag", "2i", 0.3383, 0.3278, 0.4478], ["In", "2i", 0.0107, 0.9769, 0.3366], ["In", "2i", 0.3377, 0.326, 0.113]]}}, "values": {"formation_energy_eV_per_atom": -0.003, "energy_above_hull_meV_per_atom": 57, "cohesive_energy_eV_per_atom": 2.66, "band_gap_eV": 0.0, "states_at_fermi_level_per_eV_per_atom": 0.32, "unenhanced_sommerfeld_coefficient_mJ_per_K2_per_mol_of_atoms": 0.75, "density_g_per_cm3": 9.19, "volume_Å3_per_atom": 20.06, "magnetic_order": "none", "dimensions_of_bonding": 3, "is_polar": false, "nearest_neighbours_Å": {"Ag–In": 2.87}, "neighbours": {"Ag1": "8 In at 2.93 to 3.25 Å and 4 Ag (2 at 3.06 and 2 at 3.17 Å) [cuboctahedron]", "Ag2": "7 In at 2.95 to 3.31 Å and 5 Ag at 2.99 to 3.17 Å [cuboctahedron]", "Ag3": "6 In at 2.87 to 3.23 Å and 6 Ag at 2.94 to 3.09 Å [cuboctahedron]", "In1": "9 Ag at 2.87 to 3.25 Å and 3 In (1 at 3.07, 1 at 3.13 and 1 at 3.14 Å) [cuboctahedron]", "In2": "8 Ag at 2.93 to 3.31 Å and 4 In at 3.04 to 3.13 Å [cuboctahedron]"}, "lowest_mixture_of_other_formulas": [{"formula": "Ag3In", "space_group": "Pmmn", "share_of_atoms": 0.533, "formation_energy_eV_per_atom": -0.054, "structure_is_by_analogy": true}, {"formula": "AgIn2", "space_group": "Fm-3m", "share_of_atoms": 0.467, "formation_energy_eV_per_atom": -0.066, "structure_is_by_analogy": true}], "energy_above_that_mixture_meV_per_atom": 57}, "notes_on_the_results": {"notes": ["DFT reaches this structure both by itself and after a learned potential has taken the relaxation's first steps. No distortion of lower symmetry was looked for, except any that an order of spins or orbitals brings, so the crystal may be unstable against one.", "The AgIn₂ in the mixture lies 19 meV per atom below a measured form, which is in space group I4/mcm (COD 1509415).", "The relaxed crystal is itself among the listed phases, one from Alexandria.", "No lower state came from starting with parallel spins."]}, "run_times": {"relaxation_and_ground_state": ["The learned potential PET-MAD, first guess at the structure, which DFT may not use (9 atoms): 15 s on 4 vCPUs (AMD EPYC).", "r²SCAN single point, 3 runs (9 atoms): from 17 s (192 k-points, light settings) to 25 s (60 k-points, spin-polarised) on 4 vCPUs (AMD EPYC), summing to 65 s.", "r²SCAN single point, 2 runs (9 atoms, 192 k-points, spin-polarised, light settings): 12 to 13 s each on 16 vCPUs (AMD EPYC).", "r²SCAN relaxation, 5 runs (9 atoms): from 10 s (90 k-points, 5 steps) to 64 s (560 k-points, 10 steps) on 16 vCPUs (AMD EPYC), summing to 3.0 min.", "r²SCAN single point with band energies (9 atoms, 252 k-points, bands at 679 k-points): 26 s on 16 vCPUs (AMD EPYC).", "Together these used 67 vCPU-minutes."]}}